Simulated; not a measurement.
{"formula": "VBi", "space_group": "Pmma", "property": "orbital make-up of the electronic states", "method": {"name": "r²SCAN+rVV10, with Löwdin's projections of the states", "program": "our DFT code", "known_error": "In our tests on 61 crystals, our DFT code and VASP agreed within 0.05 eV on a centre and 1 point on a share nine times in ten, but another choice of orbitals often changes a share by 10 to 60% of itself, and typically moves a centre by 0.1 eV, or by 0.3 for an early metal's d and 0.7 for a metal's p."}, "notes": ["Our DFT code projects the states on free atoms' orbitals, made orthogonal by Löwdin's method, and our own script averages over energy, so counts and shares are approximate.", "A shell's centre is the mean energy of the middle 80% of its filled states, over all its element's atoms, and its marks are the means around their 10% and 90% points. Its count includes its share of the bonds, so a formally empty shell has one too.", "Energies are from the Fermi level, and states are counted down to −17 eV. A shell may have gaps between its marks, so its centre is a mean and needn't be a level. Weight in a distant band can pull a mark far out, and the centre too.", "Densities of states are of both spins, and are converged to about 5%, except beside narrow peaks and in dips. Those at the Fermi level are averaged over about 0.1 eV, so beside a steep edge they take in its tail.", "The rest of the states lies in shells that aren't named, such as most elements' outer s, or in no orbital, as between the atoms. Most metals' empty p shells aren't projected on, so their neighbours' counts and shares take in part of that weight.", "These states are calculated without spin–orbit coupling, which would split Bi 6p.", "The remaining notes are on the crystal's structure and ground state.", "r²SCAN+rVV10 can give a metal moments that are too large, or that the real one lacks, and can choose the wrong order."], "caution": "The crystal's structure or ground state is in some doubt; see the notes after the results.", "values": {"filled_shells": {"V 3d": {"electrons_per_atom": 3.9, "centre_eV": -1.7, "lower_mark_eV": -3.5, "upper_mark_eV": -0.6}, "Bi 6s": {"electrons_per_atom": 1.9, "centre_eV": -10.97, "lower_mark_eV": -12.2, "upper_mark_eV": -5.9}, "Bi 6p": {"electrons_per_atom": 3.3, "centre_eV": -2.92, "lower_mark_eV": -5.4, "upper_mark_eV": -0.9}}, "states_at_the_fermi_level_per_eV_per_atom": 0.45, "mean_states_per_eV_per_atom_in_ranges_from_the_fermi_level": {"−1.5 to 0 eV": 0.9, "−0.3 to 0 eV": 0.4, "0 to 0.3 eV": 0.69, "0 to 1.5 eV": 0.92}, "shares_at_the_fermi_level_percent": {"V 3d": 67, "Bi 6p": 25, "Bi 6s": 2, "the rest": 6}, "states_at_the_fermi_level_per_eV_per_atom_of_its_element": {"V 3d": 0.6, "Bi 6s": 0.016, "Bi 6p": 0.23}}, "structure": {"cell": {"a": 5.473, "b": 4.239, "c": 7.902}, "sites": [["V", "2a", 0, 0, 0], ["V", "2f", 0.25, 0.5, 0.0947], ["Bi", "2e", 0.25, 0, 0.3311], ["Bi", "2f", 0.25, 0.5, 0.7514]], "relaxed_in": "r²SCAN+rVV10", "starting_structure": "a calculated one from the Open Quantum Materials Database"}, "ground_state": {"method": "r²SCAN+rVV10", "program": "our DFT code", "energy_above_hull_meV_per_atom": 84, "magnetic_order": "ferrimagnetic", "kind_of_order_is_decided_in_this_method": false}, "notes_on_the_results": {"notes": ["Within 1.5 eV of the Fermi level the density of states, per eV and atom and averaged over about 0.1 eV, is highest (1.44) at −1.10 eV. Within 1.5 eV of the Fermi level it is lowest (0.37) at −0.10 eV.", "The remaining notes are on the crystal's structure and ground state.", "Another structure of this formula, one built by analogy with a form of VP, in space group Cmcm, lies 24 meV per atom below the crystal."]}, "run_times": {"this_property": ["Our DFT code, r²SCAN+rVV10 single point with density of states (8 atoms, 315 k-points, 1,728-point k-mesh for the density of states, spin-polarised): 48 s on 16 vCPUs (AMD EPYC)."]}}